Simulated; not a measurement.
{"formula": "WFe14Si", "space_group": "Cmmm", "property": "relaxed structure and formation energy", "method": {"name": "r²SCAN", "program": "dft", "known_error": "On magnetic metals in our tests, it missed measured formation enthalpies by 0.08 eV per atom and volumes by 2% on average. Its competing phases and elements may have used any of our builds. Put on one zero, their energies agreed within 0.13 meV per atom in nine of ten, but about one magnetic run in fifty ended in another state."}, "notes": ["A learned potential took the relaxation's first steps, and DFT finished it. No distortion of lower symmetry was looked for, except any that an order of spins or orbitals brings, so the crystal may be unstable against one.", "The values with spin–orbit coupling rest on a further run, with no atom moved and the spins started along c. All the others leave it out.", "The hull is built from a list of measured and predicted phases of these elements, in the same method. Most of those were relaxed by a learned potential and then loosely by DFT, which in a few left the potential's cell as it was.", "In our tests the cohesive energies of 22 transition metals missed by 0.4 eV per atom on average, and a compound carries its elements' errors in proportion.", "The states at the Fermi level are averaged over about 0.1 eV.", "A label such as Fe1 counts that element's sites, in the structure's order.", "The formation energy is relative to bcc W, ferromagnetic bcc Fe and diamond Si.", "Our list of phases has no other structure of this formula, so none was compared.", "r²SCAN puts the magnetic metals Cr, Fe and Co too low in energy beside many of their compounds, so one that has been made can seem unstable, most of all where that element is among its competing phases. In our tests, the formation energies of CoSb, Co₂P, Zr₂Co, HfCo₂, FeGe, FeSi and Cr₃Si lay about 0.1 to 0.2 eV per atom above measured ones, but those of Pt's alloys with Cr or Fe (CrPt₃, FePt, FePt₃ and Fe₃Pt) lay about as far below.", "r²SCAN can give a metal moments that are too large, or that the real one lacks, and can choose the wrong order."], "structure": {"cell": {"a": 5.773, "b": 8.104, "c": 8.102}, "sites": [["W", "2a", 0, 0, 0], ["Fe", "2c", 0.5, 0, 0.5], ["Fe", "2d", 0, 0, 0.5], ["Fe", "4e", 0.25, 0.25, 0], ["Fe", "4f", 0.25, 0.25, 0.5], ["Fe", "8n", 0, 0.2523, 0.2486], ["Fe", "8o", 0.2517, 0, 0.2547], ["Si", "2b", 0.5, 0, 0]], "relaxed_in": "r²SCAN", "before_relaxation": {"source": "a calculated one from the Alexandria database", "space_group": "Cmmm", "cell": {"a": 5.72, "b": 8.058, "c": 8.066}, "sites": [["W", "2a", 0, 0, 0], ["Fe", "2c", 0.5, 0, 0.5], ["Fe", "2d", 0, 0, 0.5], ["Fe", "4e", 0.25, 0.25, 0], ["Fe", "4f", 0.25, 0.25, 0.5], ["Fe", "8n", 0, 0.2507, 0.2515], ["Fe", "8o", 0.254, 0, 0.2526], ["Si", "2b", 0.5, 0, 0]]}}, "values": {"formation_energy_eV_per_atom": -0.011, "energy_above_hull_meV_per_atom": 57, "cohesive_energy_eV_per_atom": 4.88, "band_gap_eV": 0.0, "states_at_fermi_level_per_eV_per_atom": 0.58, "unenhanced_sommerfeld_coefficient_mJ_per_K2_per_mol_of_atoms": 1.38, "density_g_per_cm3": 8.71, "volume_Å3_per_atom": 11.85, "magnetic_order": "ferrimagnetic", "kind_of_order_is_decided_in_this_method": true, "net_moment_μB_per_formula_unit": 34.11, "formation_energy_with_spin_orbit_eV_per_atom": -0.009, "band_gap_with_spin_orbit_eV": 0.0, "states_at_fermi_level_with_spin_orbit_per_eV_per_atom": 0.58, "dimensions_of_bonding": 3, "is_polar": false, "nearest_neighbours_Å": {"Fe–Fe": 2.45, "Fe–Si": 2.49, "W–Fe": 2.49}, "neighbours": {"W": "12 Fe (4 at 2.49, 4 at 2.52 and 4 at 2.87 Å) and 2 Si at 2.89 Å", "Fe1, Fe2 and Fe4": "14 Fe (8 at 2.45 to 2.50 and 6 at 2.84 to 2.89 Å)", "Fe3": "10 Fe (4 at 2.48 and 6 at 2.89 Å), 2 W at 2.49 Å and 2 Si at 2.49 Å", "Fe5": "12 Fe (8 at 2.47 to 2.51 and 4 at 2.86 to 2.89 Å), 1 Si at 2.84 Å and 1 W at 2.87 Å", "Fe6": "12 Fe (6 at 2.45 to 2.51 and 6 at 2.84 to 2.91 Å), 1 Si at 2.51 Å and 1 W at 2.52 Å", "Si": "12 Fe (4 at 2.49, 4 at 2.51 and 4 at 2.84 Å) and 2 W at 2.89 Å"}, "lowest_mixture_of_other_formulas": [{"formula": "Fe13Si", "space_group": "P2/m", "share_of_atoms": 0.656, "formation_energy_eV_per_atom": -0.077, "structure_is_from": "our own calculations"}, {"formula": "Fe17Si", "space_group": "C2/m", "share_of_atoms": 0.281, "formation_energy_eV_per_atom": -0.06, "structure_is_from": "our own calculations"}, {"formula": "W", "share_of_atoms": 0.062}], "energy_above_that_mixture_meV_per_atom": 57}, "run_times": {"relaxation_and_ground_state": ["The learned potential PET-OMat, first guess at the structure, which DFT may not use (16 atoms): 9 s on 4 vCPUs (AMD EPYC).", "r²SCAN single point (16 atoms, 48 k-points, spin-polarised): 41 s on 4 vCPUs (AMD EPYC).", "r²SCAN single point, 5 runs (16 atoms, spin-polarised, light settings): from 21 s (144 k-points) to 3.3 min (180 k-points) on 16 vCPUs (AMD EPYC), summing to 7.9 min.", "r²SCAN relaxation, 3 runs (spin-polarised): from 33 s (16 atoms, 240 k-points, 6 steps) to 65 s (32 atoms, 120 k-points, 5 steps) on 16 vCPUs (AMD EPYC), summing to 2.2 min.", "r²SCAN single point (16 atoms, 180 k-points, light settings): 26 s on 4 vCPUs (Intel Xeon).", "r²SCAN single point, 46 runs (spin-polarised): from 8 s (16 atoms, 180 k-points, light settings) to 87 s (32 atoms, 484 k-points) on 16 vCPUs, summing to 18 min.", "r²SCAN single point with band energies (16 atoms, 1,024 k-points, bands at 193 k-points, spin-polarised): 85 s on 16 vCPUs (AMD EPYC).", "r²SCAN single point with density of states (16 atoms, 108 k-points, 864-point k-mesh for the density of states, spin-polarised): 24 s on 16 vCPUs (AMD EPYC).", "r²SCAN+SOC single point with density of states (16 atoms, 108 k-points, 864-point k-mesh for the density of states): 84 s on 16 vCPUs (AMD EPYC).", "Together these used 8.5 vCPU-hours."]}}